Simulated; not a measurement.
{"formula": "Al7BN8", "space_group": "Cm", "property": "point defect", "of": {"defect": "La on Al's site", "site": ["Al", "4b", 0.3422, 0.2446, 0.1726]}, "method": {"name": "HSE06 supercell at one k-point, with the atoms relaxed from where r²SCAN left them after a search in PBEsol, and corrected for its size, with r²SCAN's changes of energy in a larger supercell of 240 atoms", "program": "VASP 6.6.1, with our DFT code for the band gap and the permittivities, and pydefect 0.10.1 for the correction", "known_error": "This sort of defect wasn't checked systematically, but donors' levels deeper than 0.1 eV were 0.3 eV from measured ones on average, and anion vacancies' 0.5 eV; it binds localised holes less deeply than our study in r²SCAN, by up to 2 eV in the widest gaps; those tests had no larger supercell and no relaxation in the hybrid. This method failed a later check on impurities of many sorts, though it would have passed without the cases in Ge. It missed 11 of 52 measured levels, and we allowed at most a fifth. With each missed one put at a band edge, it was off by 17% of the gap on average, and a guess of mid-gap by 24%. That leaves out 54 more, which it hadn't settled or hadn't been run for. Of the 33 in hosts other than Ge it missed 2, and was off by 9%, against that guess's 24%."}, "notes": ["The remaining notes are on the crystal's structure and ground state.", "The gap in r²SCAN is typically 20 to 30% too narrow, by our tests."], "caution": "Some of these results are doubtful; see the notes after them.", "values": {"host_band_gap_eV": 5.06, "stable_charges": [3, 2, 0, -1, -2], "transition_levels": [{"charges": "+3/+2", "above_valence_band_eV": 0.6, "below_conduction_band_eV": 4.45}, {"charges": "+2/0", "above_valence_band_eV": 1.03, "below_conduction_band_eV": 4.03}, {"charges": "0/-1", "above_valence_band_eV": 4.49, "below_conduction_band_eV": 0.57}, {"charges": "-1/-2", "above_valence_band_eV": 4.79, "below_conduction_band_eV": 0.27}]}, "structure": {"cell": {"a": 9.765, "b": 6.091, "c": 7.182, "beta": 132.7}, "sites": [["Al", "2a", 0, 0, 0], ["Al", "2a", 0.0951, 0, 0.6771], ["Al", "2a", 0.5158, 0, 0.004], ["Al", "4b", 0.2637, 0.2519, 0.5113], ["Al", "4b", 0.3422, 0.2446, 0.1726], ["B", "2a", 0.5887, 0, 0.6741], ["N", "2a", 0.3235, 0, 0.0039], ["N", "2a", 0.4203, 0, 0.6709], ["N", "2a", 0.7938, 0, 0.9766], ["N", "2a", 0.9055, 0, 0.6749], ["N", "4b", 0.0727, 0.2707, 0.5221], ["N", "4b", 0.1504, 0.2458, 0.1743]], "relaxed_in": "r²SCAN", "starting_structure": "an ordered model of a disordered alloy, made by putting other elements into a structure from the Materials Project or the Crystallography Open Database and relaxing it with the learned potential PET-OMat"}, "ground_state": {"method": "r²SCAN", "program": "our DFT code", "energy_above_hull_meV_per_atom": 136, "magnetic_order": "none"}, "notes_on_the_results": {"notes": ["Charges from +4 to −4 were calculated, in a supercell of 96 atoms whose images lie 9.8 Å apart. There, at one mean-value k-point, away from Γ, VASP relaxed 156 defect structures with PBEsol, and then, with r²SCAN, the best at each charge that the defect held. A relaxation stops, often at its first step in the second functional, once it is predicted to gain under 4 meV more in the first or 8 meV in the second, and that gain is counted. One that runs out of steps may have up to 50 meV left. The size correction (after Kumagai and Oba) uses a static permittivity of 8.9 to 9.6 by axis. Each of three sites of Al had its own search through the charges. The numbers here are for the site Al5, on which the defect costs least in r²SCAN, to within 0.1 eV, in mid-gap. Of the five sites that Al has, only three were calculated.", "VASP then relaxed the perfect cell and ten of the defect's structures in HSE06, on the same lattice. The perfect cell's atoms moved by up to 0.01 Å, which gained 0.01 eV, and the defect's structures were given the same moves beforehand. The valence-band top is the perfect cell's highest level, moved by r²SCAN's step from its k-point to the true top. The gap of 5.06 eV is HSE06's by our DFT code on r²SCAN's structure, less the 0.03 eV by which relaxing narrowed it at the cell's k-point.", "With r²SCAN, VASP also relaxed the states that are stable or nearly so in a larger supercell, of 240 atoms whose images lie 14.4 Å apart, and corrected them likewise. That changed their energies by −0.22 eV at +2, −0.12 eV at +1, −0.10 eV at 0, −0.11 eV at −1 and −0.02 eV at −2. HSE06 wasn't run in that cell, and its energies at those charges are given the same changes.", "As the Fermi level rises through the gap, the defect's charge goes from +3 to +2, then 0, then −1, then −2. (+3/+2) lies 0.60 eV above the valence-band top and 4.45 eV below the conduction-band bottom. (+2/0) lies 1.03 eV above the valence-band top and 4.03 eV below the conduction-band bottom. It takes more than one electron at once (negative U), and there the charge +1 lies 0.11 eV higher. (0/−1) lies 4.49 eV above the valence-band top and 0.57 eV below the conduction-band bottom. (−1/−2) lies 4.79 eV above the valence-band top and 0.27 eV below the conduction-band bottom.", "Counting from the valence-band top, the study from r²SCAN's energies, in HSE06's gap of 5.09 eV on r²SCAN's structure, has (+2/+1) unsettled at 0.80 eV; (+1/0) at 1.27 eV; (0/−1) at 4.58 eV; (−1/−2) at 5.00 eV. That study's energy at a charge of +1 isn't plain r²SCAN's, whose self-interaction tends to spread a carrier. The trapped hole's energy is taken from its orbital, as calculated in the same structure without that carrier.", "At a charge of 0, it has 4 N at 2.23 to 2.33 Å, where Al had 4 N at 1.85 to 1.93 Å. At a charge of −1, with one unpaired electron and 50% of the atoms' spin on one La and one N, it has 4 N at 2.26 to 2.35 Å, where Al had 4 N at 1.85 to 1.93 Å. At a charge of −2, it has 4 N at 2.22 to 2.39 Å, where Al had 4 N at 1.85 to 1.93 Å. At a charge of +2, it has 4 N at 2.23 to 2.35 Å, where Al had 4 N at 1.85 to 1.93 Å, and lies 0.8 Å off the site, and one N atom has moved 1.6 Å off its site, and two N have formed a bond of 1.54 Å. At a charge of +3, with one unpaired electron and 65% of the atoms' spin on one N, it has 4 N at 2.23 to 2.46 Å, where Al had 4 N at 1.85 to 1.93 Å, and lies 0.6 Å off the site, and one N atom has moved 1.8 Å off its site, and two N have formed a bond of 1.38 Å.", "The defect's own relaxation in HSE06 gained 0.09 eV at +4, 0.03 eV at +3, 0.02 eV at +2, 0.02 eV at +1, 0.02 eV at 0, 0.02 eV at −1, 0.03 eV at −2, 0.02 eV at −3 and 0.03 eV at −4. With self-interaction taken out, the study in r²SCAN traps a hole 1.27 eV from the valence-band top, at a charge of +1. Methods can differ by half an eV or more on such a carrier, even on one structure.", "The following capture's numbers are only for information, and aren't settled, since one of its two states isn't counted as stable. At a charge of +2 the defect can capture an electron from the conduction-band bottom, which frees 3.91 eV. The atoms then rearrange, by 13.9 amu^½ Å in mass-weighted distance, and give 2.87 eV to phonons, so the emission peaks at 1.04 eV. Of that relaxation, 0.16 eV is the correction for the cell's size, mostly for the ions' polarisation beyond it. The motion and its forces are only those within the cell. An atom moves by 1.5 Å or more, so that distance is too long if a like site lies nearer. By the forces that set off that motion, the phonons' mean energy is 37 meV, and so the Huang–Rhys factor is 77. That makes the band 0.77 eV wide at half its height in the cold, and 0.98 eV at 300 K. The two states' parabolas cross 0.09 eV up, which is the classical barrier to capture without light. Any error in HSE06's gap passes into these energies. This capture is at the level (+2/+1), 1.14 eV above the valence-band top and 3.91 eV below the conduction-band bottom. That isn't among the levels above, since the state at a charge of +1 misses being stable by 0.11 eV where it comes nearest. In that state, with one unpaired electron and 55% of the atoms' spin on one N, it has 4 N at 2.25 to 2.36 Å, where Al had 4 N at 1.85 to 1.93 Å, and lies 0.3 Å off the site.", "Where La has a partly filled d or f shell, its levels are less sure, since its starting structures and spins come from semilocal functionals, and a hybrid too can misplace such a shell. That near the conduction-band bottom, and at so high a charge, (−1/−2) may not lie in the gap at all, given the error of the correction for the cell's size.", "The levels on the other sites are only for information, and are from r²SCAN's energies in the first supercell, counted from HSE06's valence-band top. On Al4 it costs 0.01 eV more in mid-gap, and has (+1/0) at 1.11 eV; (0/−2) at 4.77 eV. On Al3 it costs 0.50 eV more in mid-gap, and has (+1/0) at 1.06 eV; (0/−2) at 4.95 eV.", "An electron that might trap itself beside it wasn't sought. This La has its usual valence at a charge of 0, so at −2 the last electrons may be trapped on the host's atoms beside it. This La has no valence electron left to give once the defect's charge is 0, so at +2 the further holes are on the host's atoms. Only the nearest neighbours are listed, so longer bonds may be left out. An element's sites are numbered in the order in which the structure lists them.", "The larger supercell lowers the level (+3/+2) by 0.22 eV, or 4% of the gap. That move may be false, since the charge +3 wasn't run there and got no change. In the study in r²SCAN, the last electron at a charge of −2 is bound hardly more deeply, if at all, than one that traps itself in the perfect crystal, which gains perhaps 0.32 eV with its self-interaction avoided. So it may belong or pass to the host, and that charge may not be stable. HSE06 often makes so wide a gap too narrow, by a few tenths of an eV or, in the widest, by over 2 eV, so levels may lie further from one edge or both than is given, and one just inside the true gap may be missed.", "The functionals r²SCAN and HSE06 agree that this defect can turn positive (a donor level) or negative (an acceptor level), but not on its charges: in r²SCAN it is stable at a charge of +2, +1, 0, −1 and −2; in HSE06 at +3, +2, 0, −1 and −2. A level counts here however deep it is, and needn't dope the crystal. In r²SCAN a state at a disputed charge isn't counted, so that difference may not be real. Further charges may be stable in r²SCAN. The defect has no settled list of charges in DD-RSH-CAM. Of the levels that can be compared, (−1/−2) differs most: r²SCAN and HSE06 put it 98% and 95% of the way up their gaps, and differ by 3% of the gap. Levels that aren't settled in r²SCAN or DD-RSH-CAM are left out of this comparison, and the functionals may differ more on those. These results aren't independent: each hybrid starts from r²SCAN's structures and spins and tries no other charge, and r²SCAN takes HSE06's band edges.", "Across a series of dopants on Al's site in this crystal, r²SCAN, HSE06 and DD-RSH-CAM agree on the trend of the levels that all three give as values. Among 6 dopants, 19 pairs of those levels have the same charges and lie at least 5% of the gap apart in some functional, and all three put 19 of these pairs in the same order. That leaves out any level that one of them doesn't settle, on which they may agree less. On whether a dopant can turn positive, negative, both or neither anywhere in the gap, they agree for 6 of the 6 whose stable charges all three give."]}, "run_times": {"this_property": ["Our DFT code, r²SCAN single point (16 atoms, 4×4×4 k-mesh): 10 s on 4 vCPUs (AMD EPYC).", "Our DFT code, HSE06 single point (16 atoms, 32 k-points): 18 s on 16 vCPUs (AMD EPYC).", "Our DFT code, r²SCAN single point with band energies (16 atoms, 108 k-points, bands at 4 k-points): 11 s on 4 vCPUs (AMD EPYC).", "Our DFT code, r²SCAN DFPT Γ-point phonons, permittivity and Born charges with their ground state (16 atoms, 4×4×4 k-mesh, further k-points of its own for the field's response): 24 s on 16 vCPUs (AMD EPYC).", "pydefect, finite-size charge corrections, 202 runs: 2 to 6 s each on 4 vCPUs, summing to 10 min.", "Its runs, timed or not, include those on the perfect crystal, and the semilocal search for the defect's structures."]}}